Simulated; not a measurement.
{"formula": "Sr2PtAlO6", "space_group": "P-1", "property": "lattice thermal conductivity", "of": {"temperature_K": 600}, "method": {"name": "the phonons' Boltzmann equation by relaxation times, with three-phonon and isotope scattering but none by electrons, and wave-like tunnelling between branches, on forces from r²SCAN", "program": "The DFT code and phono3py 4.13, with our own scripts for the force constants", "known_error": "In our tests near 300 K, some in PBEsol, crystals that were too anharmonic for this method or had imaginary modes came out at 0.3 to 4 times the measured value."}, "notes": ["The crystal is taken as perfectly ordered, and any mixing of its elements on one kind of site, as in a solid solution, would usually lower the conductivity, and greatly if their masses differ widely.", "In r²SCAN the crystal has no gap, or one of under 0.1 eV. Heat that electrons carry, which is most of a good metal's, is left out, and so is their scattering of phonons. In our test, InAs, InSb and black phosphorus, whose calculated gaps are under 0.1 eV, came within 13% of their measured conductivities. Cu, TiC and θ-TaN came within 15% of the lattice's part in published calculations that have that scattering, but W was 4 times as high. Al was about 2 to 3.5 times as high as published even without it. TiN, HfN, TaC and NbC, which were checked for their high values, were 4 to 9 times as high as published lattice parts.", "An element's sites are numbered in the order in which the structure lists them.", "The supercells' electrons are smeared by 0.2 eV, which weakens any anomaly that comes from the Fermi surface.", "Wavevectors q are in the reciprocal axes of the conventional cell.", "The values leave out spin–orbit coupling.", "The remaining notes are on the crystal's structure and ground state.", "The crystal's structure is within 0.1 Å of space group C2/m."], "caution": "Some of these results are doubtful; see the notes after them.", "values": {"conductivity_W_per_m_K": null}, "structure": {"cell": {"a": 5.455, "b": 5.457, "c": 5.458, "alpha": 60.03, "beta": 60.21, "gamma": 60.09}, "sites": [["Sr", "2i", 0.2499, 0.2499, 0.2502], ["Pt", "1a", 0, 0, 0], ["Al", "1h", 0.5, 0.5, 0.5], ["O", "2i", 0.2364, 0.2739, 0.7342], ["O", "2i", 0.2477, 0.7605, 0.7295], ["O", "2i", 0.2812, 0.7479, 0.2295]], "relaxed_in": "r²SCAN", "starting_structure": "a calculated one from the Alexandria database"}, "ground_state": {"method": "r²SCAN", "program": "dft", "energy_above_hull_meV_per_atom": 6, "magnetic_order": "none"}, "notes_on_the_results": {"notes": ["The conductivity isn't settled, since the fitted force constants give imaginary phonons, among them one of 26i cm⁻¹ at q = (1/12, 0, 1/12) (in the Brillouin zone of P-1), with 82% of its kinetic energy on O (41% on O2 and 40% on O1), so the crystal may be unstable at 0 K in this method, though the error from the fit or the k-points can be as large in a soft mode.", "With the imaginary modes simply left out, phono3py gives 2.3 W/(m K) at 600 K, as a mean over directions, with principal values from 2.2 to 2.4. That is by relaxation times and tunnelling, and without four-phonon scattering. It may be far off, and counts as no value. In our test in DFT, five real crystals with modes of up to 110i cm⁻¹ came out at 0.3 to 1.9 times their measured conductivities.", "In its harmonic spectrum, by frozen waves, a mode at Γ or on the zone's boundary is too soft, beside the calculation's noise, to be sure of its frequency or that it's real.", "The remaining notes are on the crystal's structure and ground state.", "Spin–orbit coupling takes the ground state's density of states at the Fermi level from 0.49 to 0.33 per eV per atom."]}, "run_times": {"this_property": ["Drawing of randomly displaced supercells: 1 s on 4 vCPUs (AMD EPYC).", "r²SCAN single point, 146 runs: from 9 s (30 atoms, 60 k-points) to 54 s (50 atoms, 50 k-points) on 16 vCPUs, summing to 53 min.", "phono3py, harmonic phonons, after a fit of force constants to given forces (10 atoms, 729 q-points): 95 s on 16 vCPUs (AMD EPYC).", "phono3py, phonon Boltzmann transport by relaxation times with three-phonon scattering, after a fit of force constants to given forces (10 atoms, 729 q-points): 8.0 min on 16 vCPUs (AMD EPYC).", "Together these used 17 vCPU-hours."]}}